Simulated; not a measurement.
{"formula": "Li8Pr7Ge10", "space_group": "Cmmm", "property": "electric field gradients and quadrupole couplings", "method": {"name": "r²SCAN", "program": "our DFT code", "known_error": "In our tests on 74 crystals, 83 quadrupole couplings of various elements lay typically 10% from the measured ones, and within 25% four times in five, though small ones can be far off."}, "notes": ["The gradients are for atoms at rest. Vzz is the tensor's principal value of largest size. A coupling is the size of eQVzz/h, for the isotope's tabulated quadrupole moment Q (Stone, IAEA, INDC(NDS)-0833, 2021). A site's number counts its element's sites in the structure's order.", "In our tests on five metals of lanthanides with 4f in the core, each relaxed in both codes, our DFT code's and VASP's gradients at atoms other than the lanthanide and Pt differed by up to a quarter, and small ones and their asymmetries by more.", "Any hyperfine field from the 4f moments of Pr is left out.", "The remaining notes are on the crystal's structure and ground state.", "Pr is calculated as trivalent, with its 4f electrons held in the core, so their moment and levels are left out. Its PAW file is pslibrary's, regenerated with an added f projector that was set by agreement with VASP."], "values": {"sites": {"Li1": {"Vzz_1e21_V_per_m2": -0.06, "asymmetry": 0.44, "Vzz_axis": "along c", "isotope": "7Li", "quadrupole_coupling_size_MHz": 0.06, "highest_NQR_line_MHz": 0.031}, "Li2": {"Vzz_1e21_V_per_m2": 0.05, "asymmetry": 0.21, "Vzz_axis": "at 23° to its shortest bond (to Li)", "isotope": "7Li", "quadrupole_coupling_size_MHz": 0.052, "highest_NQR_line_MHz": 0.026}, "Pr1": {"Vzz_1e21_V_per_m2": null}, "Pr2": {"Vzz_1e21_V_per_m2": null}, "Pr3": {"Vzz_1e21_V_per_m2": null}, "Pr4": {"Vzz_1e21_V_per_m2": null}, "Ge1": {"Vzz_1e21_V_per_m2": 8.42, "asymmetry": 0.04, "isotope": "73Ge", "quadrupole_coupling_size_MHz": 39.9, "highest_NQR_line_MHz": 6.65}, "Ge2": {"Vzz_1e21_V_per_m2": 7.7, "asymmetry": 0.17, "isotope": "73Ge", "quadrupole_coupling_size_MHz": 36.5, "highest_NQR_line_MHz": 6.07}, "Ge3": {"Vzz_1e21_V_per_m2": 7.68, "asymmetry": 0.2, "isotope": "73Ge", "quadrupole_coupling_size_MHz": 36.4, "highest_NQR_line_MHz": 6.05}, "Ge4": {"Vzz_1e21_V_per_m2": -7.48, "asymmetry": 0.79, "isotope": "73Ge", "quadrupole_coupling_size_MHz": 35.5, "highest_NQR_line_MHz": 5.6}}}, "structure": {"cell": {"a": 6.934, "b": 33.706, "c": 4.463}, "sites": [["Li", "8p", 0.188, 0.3566, 0], ["Li", "8q", 0.1901, 0.0752, 0.5], ["Pr", "2a", 0, 0, 0], ["Pr", "4i", 0, 0.4421, 0], ["Pr", "4j", 0, 0.1606, 0.5], ["Pr", "4j", 0, 0.2795, 0.5], ["Ge", "4h", 0.3172, 0, 0.5], ["Ge", "4i", 0, 0.0938, 0], ["Ge", "4j", 0, 0.3732, 0.5], ["Ge", "8p", 0.181, 0.2158, 0]], "relaxed_in": "r²SCAN", "starting_structure": "a measured one from the Crystallography Open Database"}, "ground_state": {"method": "r²SCAN", "program": "our DFT code", "energy_above_hull_meV_per_atom": 0, "magnetic_order_without_4f_moments": "none"}, "notes_on_the_results": {"notes": ["In 10²¹ V/m², Vzz comes out as +8.34 (asymmetry 0.15) at Pr1, +9.09 (asymmetry 0.08) at Pr2, +7.68 (asymmetry 0.45) at Pr3 and +5.46 (asymmetry 0.36) at Pr4. That isn't given as a value, since the 4f electrons are frozen as a round shell, which leaves out their own gradient.", "At Ge1, Ge2, Ge3 and Ge4, a coarser mesh of k-points may change the gradient by up to a quarter, or by 0.04 × 10²¹ V/m² where it is small."]}, "run_times": {"this_property": ["Our DFT code, r²SCAN single point with electric field gradients, 2 runs (25 atoms): 15 s (100 k-points) and 26 s (192 k-points) on 16 vCPUs (AMD EPYC)."]}}